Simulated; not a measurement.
{"formula": "Nb2Fe5GaB2", "space_group": "P4/mbm", "property": "a calculation that gave no result", "of": {"calculation": "magnetocrystalline anisotropy", "settings": {"functional": "r2SCAN", "self-consistent": false}}, "method": {"name": "magnetocrystalline anisotropy, for the crystal as relaxed in r²SCAN", "program": "dft"}, "notes": ["The remaining notes are on the crystal's structure and ground state.", "r²SCAN puts the magnetic metals Cr, Fe and Co too low in energy beside many of their compounds, so one that has been made can seem unstable, most of all where that element is among its competing phases.", "r²SCAN can give a metal moments that are too large, or that the real one lacks, and can choose the wrong order."], "caution": "The crystal's structure or ground state is in some doubt; see the notes after the results.", "structure": {"cell": {"a": 8.609, "c": 3.026}, "sites": [["Nb", "4g", 0.178, 0.678, 0], ["Fe", "2c", 0, 0.5, 0.5], ["Fe", "8j", 0.0645, 0.2211, 0.5], ["Ga", "2a", 0, 0, 0], ["B", "4g", 0.3803, 0.8803, 0]], "relaxed_in": "r²SCAN", "starting_structure": "a calculated one from the Alexandria database"}, "ground_state": {"method": "r²SCAN", "program": "dft", "energy_above_hull_meV_per_atom": 174, "magnetic_order": "ferrimagnetic"}, "notes_on_the_results": {"notes": ["The anisotropy is not settled, since the spins' response to spin–orbit coupling comes out unstable. An unstable response may be the method's fault, or the calculated collinear order may be no minimum.", "The remaining notes are on the crystal's structure and ground state.", "In its magnetic order, a distortion strains the crystal by up to 0.9% and shifts atoms by up to 0.05 Å, which is averaged out in the structure that is given."]}, "run_times": {"this_calculation": ["r²SCAN single point with force-theorem magnetic anisotropy, stopped by an error, 3 runs (20 atoms, 162 k-points, spin-polarised): 2.0 to 4.8 min each on 16 vCPUs (Intel Xeon), summing to 10 min."]}}